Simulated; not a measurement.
{"formula": "AgCd2InS4", "space_group": "I-42m", "property": "point defect", "of": {"defect": "Li on Cd's site"}, "method": {"name": "r²SCAN+rVV10 supercell at one k-point, searched from several starting structures in PBEsol, corrected for its size, and set against HSE06's band edges", "program": "VASP 6.6.1, with our DFT code for the band edges and the permittivity, and pydefect 0.10.1 for the correction", "known_error": "Twenty-four acceptors' levels were 0.26 eV from measured ones on average, and mostly too deep; formation energies were 0.5 eV off for Schottky and Frenkel pairs, nearly all in halides, and a like calculation of neutral oxygen vacancies was 0.8 eV off."}, "notes": ["Charges from +1 to −1 were calculated, in a supercell of 48 atoms whose images lie 10.9 Å apart. There, at one mean-value k-point, away from Γ, VASP relaxed eight defect structures with PBEsol, and then, with r²SCAN+rVV10, the best at each charge that the defect held. A relaxation stops, often at its first step in the second functional, once it is predicted to gain under 4 meV more in the first or 8 meV in the second, and that gain is counted. One that runs out of steps may have up to 50 meV left. The size correction (after Kumagai and Oba) uses a static permittivity of 9.1 to 9.3 by axis.", "Only the nearest neighbours are listed, so longer bonds may be left out.", "The remaining notes are on the crystal's structure and ground state.", "r²SCAN+rVV10 puts Cu's and Ag's filled d levels too high, so such a compound's gap is typically 0.6 to 1.1 eV too narrow, and can close."], "values": {"host_band_gap_eV": 1.76, "stable_charges": [0, -1], "transition_levels": [{"charges": "0/-1", "above_valence_band_eV": 0.1, "below_conduction_band_eV": 1.66, "kind": "shallow acceptor"}], "formation_energy_with_fermi_level_at_valence_band_top_eV": {"+1": 1.52, "0": 1.21, "-1": 1.31}, "formation_energy_with_fermi_level_in_mid_gap_eV": 0.43, "growth_for_these_energies": {"favours_the_defect": "most", "chemical_potentials_from_elements_at_0_K_eV": {"Li": -2.38, "Cd": -1.49}, "in_equilibrium_with": ["solid Ag₂S from the Materials Project", "solid CdS from the Materials Project", "solid AgS₂ (structure by analogy)", "solid LiInS₂ from the Materials Project"]}}, "structure": {"cell": {"a": 5.864, "c": 11.463}, "sites": [["Ag", "2a", 0, 0, 0], ["Cd", "4d", 0, 0.5, 0.25], ["In", "2b", 0, 0, 0.5], ["S", "8i", 0.2444, 0.2444, 0.377]], "relaxed_in": "r²SCAN+rVV10", "starting_structure": "a calculated one from the Alexandria database"}, "ground_state": {"method": "r²SCAN+rVV10", "program": "our DFT code", "energy_above_hull_meV_per_atom": 5, "magnetic_order": "none"}, "notes_on_the_results": {"notes": ["Aligned by the mean electrostatic potential, HSE06's valence-band top lies 0.43 eV below r²SCAN+rVV10's, and its conduction-band bottom 0.25 eV above r²SCAN+rVV10's, whose gap is 1.07 eV with the supercell's settings. Unless it is said below, a deep level stays put while those edges move, so its depth changes by that edge's shift.", "The level (0/−1) is shallow: no deeper state of its hole was found by a search that began in PBEsol, and a hydrogen-like model with a calculated band mass of 0.61 free-electron masses binds it by roughly 0.099 eV. No positive state was found to be stable in the gap (though the crossing (+1/−1) lies only 0.11 eV inside the valence band).", "At a charge of −1, it has 4 S at 2.43 Å, where Cd had 4 S at 2.53 Å.", "At a charge of +1 it or the atoms near it can rearrange, but the best such structure that was found misses being stable by 0.31 eV where it comes nearest: it has 4 S at 2.29 to 2.47 Å, where Cd had 4 S at 2.53 Å, and lies 0.4 Å off the site, and 2 S atoms have moved 0.9 to 1.2 Å off their sites.", "These energies put the crystal 5 meV per atom above its competing phases of other formulas, which is within the functional's error, so it is taken as level with them, which narrows the chemical potentials' range or fixes them.", "With the Fermi level less than 0.45 eV below the conduction-band bottom its energy is below zero, so it would form until it had pushed the Fermi level back."]}, "run_times": {"this_property": ["Our DFT code, r²SCAN single point, 2 runs (8 atoms): 9 s (75 k-points) and 10 s (200 k-points) on 4 vCPUs (AMD EPYC).", "Our DFT code, r²SCAN single point with band energies, 3 runs (8 atoms): from 7 s (75 k-points, bands at 3 k-points) to 15 s (75 k-points, bands at 49 k-points) on 4 vCPUs (AMD EPYC), summing to 32 s.", "Our DFT code, HSE06 single point (8 atoms, 75 k-points): 25 s on 16 vCPUs (AMD EPYC).", "Our DFT code, r²SCAN DFPT Γ-point phonons, permittivity and Born charges with their ground state (8 atoms, 147 k-points, 8×8×8 k-mesh for the density and further k-points of its own for the field's response): 71 s on 16 vCPUs (AMD EPYC).", "pydefect, finite-size charge corrections, 8 runs: 2 to 3 s each on 4 vCPUs, summing to 22 s.", "Its runs, timed or not, include those on the perfect crystal, and any on an element, but not those behind its hull of competing phases."]}}